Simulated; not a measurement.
{"formula": "La2RhPd4Sb3", "space_group": "P-4m2", "property": "plasma frequency and Fermi velocity", "method": {"name": "r²SCAN", "program": "The DFT code and BoltzTraP2 26.3.1", "known_error": "In our tests on 28 metals, its plasma frequencies missed the measured ones by 13% in the median and were mostly too high, most of all in the magnets Fe and FeSn, at 1.7 and 2.6 times the measured."}, "notes": ["BoltzTraP2 interpolated the bands from 1536 irreducible k-points. The sums over the Fermi surface are at 300 K, without spin–orbit coupling. The plasma frequency is Drude's, unscreened. All electrons are taken to have one mean free path λ, which isn't calculated. Correlations that make electrons heavier are left out."], "structure": {"cell": {"a": 4.39, "c": 11.255}, "sites": [["La", "2g", 0, 0.5, 0.2353], ["Rh", "1a", 0, 0, 0], ["Pd", "1c", 0.5, 0.5, 0.5], ["Pd", "1d", 0, 0, 0.5], ["Pd", "2g", 0, 0.5, 0.8597], ["Sb", "1b", 0.5, 0.5, 0], ["Sb", "2g", 0, 0.5, 0.6314]], "relaxed_in": "r²SCAN", "starting_structure": "a calculated one from the Alexandria database"}, "values": {"plasma_frequency_eV": 3.36, "rms_fermi_velocity_1e5_m_per_s": 3.55, "resistivity_times_mean_free_path_1e-16_ohm_m2": 16.9, "lowest_plasma_frequency_eV": 1.97, "highest_plasma_frequency_eV": 3.87, "resistivity_times_mean_free_path_along_best_axis_1e-16_ohm_m2": 13.1, "resistivity_times_mean_free_path_along_worst_axis_1e-16_ohm_m2": 40.5}, "ground_state": {"method": "r²SCAN", "program": "dft", "energy_above_hull_meV_per_atom": 109, "magnetic_order": "none"}, "notes_on_the_results": {"notes": ["The plasma frequency is 3.87 eV in the ab plane and 1.97 along c, with a root mean square of 3.36. On their own k-mesh, these sums have 0.75 states per eV and atom at the Fermi level.", "The resistivity times λ is 13.1 × 10⁻¹⁶ Ω m² in the ab plane and 40.5 along c, with a harmonic mean of 16.9."]}, "run_times": {"this_property": ["r²SCAN single point with band energies (10 atoms, 196 k-points, bands at 45 k-points): 69 s on 4 vCPUs (Intel Xeon).", "r²SCAN single point with band energies, 9 runs (10 atoms, 196 k-points): from 11 s (bands at 105 k-points) to 59 s (bands at 768 k-points) on 16 vCPUs, summing to 4.3 min.", "BoltzTraP2, band interpolation and Boltzmann transport, 5 runs (10 atoms, 7 bands): from 3 s (45 irreducible k-points) to 18 s (1,536 irreducible k-points) on 4 vCPUs (AMD EPYC), summing to 35 s.", "Together these used 76 vCPU-minutes."]}}